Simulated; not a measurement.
{"material": "AlN with O on 12.5% of the anion sites and compensating vacancies on 4.17% of the cation sites, stress-free", "series": ["AlN with 3n O on anion sites and n cation vacancies, in a cell of 48 formula units, stress-free: the number n changes", "Wurtzites with 6 O on anion sites and 2 cation vacancies, in a cell of 48 formula units, stress-free: the host changes"], "method": "Plane-wave PAW DFT in our DFT code, with static nuclei, in a neutral periodic cell of 48 formula units, Al46N42O6. Structures were searched with the learned potential PET-MAD, which also proposed the steps, and relaxed on r²SCAN+rVV10's forces at the k-point (¼, ¼, ¼). Values in r²SCAN, PBEsol and LDA are each relaxed again in that functional, on its own lattice, and HSE06's are single points on the r²SCAN+rVV10 structures. Energies, gaps and charges are taken on four k-points that include Γ, after a search for lower electronic states, which also tries spin in the main method, and in the others if the gap is narrow. A gap is between the last filled and the first empty level there, a defect's included. The smooth cutoff is centred at 570 eV, or 510 eV in HSE06. The cell's size and c/a are free, and it keeps its hexagonal shape. Coordinations are Hoppe's effective ones, with their weighted bond lengths. The dopants' and vacancies' sites aren't searched again in the reversed state, so it can differ in energy. Uniform reversal is a climbing elastic band on which the columns of atoms along c are held in step. The atoms are otherwise free. A barrier is its top over the starting state. That top wasn't tested for a second unstable direction, so a lower way may lie beside it. The polarisation is half the charge that a reversal moves along c, by Berry phases. Those phases, and the images' and the reversed state's energies, are at (¼, ¼, ¼). The steepest slope is the field along c at which the band's own path would run downhill throughout. Nothing is relaxed in a field, so it only estimates the intrinsic coercive field. Real films switch by nuclei and moving walls, at lower fields. The free path holds no atoms, and its barrier depends on the cell's size. It was searched with PET-MAD, on which its way between the saddles rests. The other methods have only the saddle that is highest in the main one.", "known_errors": ["The checks against measurements give mean differences, for r²SCAN+rVV10 unless another method is named. Our marks were set beforehand. A value's is in brackets, and changes between compositions or stresses have to be within 50% of their size, with 80% going the right way.", "The polarisation, against the remanent one of AlScN, AlBN, AlYN, AlGdN, GaScN and ZnMgO films: 7% off on 15 values (mark 10%); the changes are 37% off; 6 of 6 go the right way. This met our marks.", "The steepest slope of a uniform reversal's energy against its polarisation, in stress-free cells, against alloy films' coercive fields: 4.0 times as large on 9 values (mark 50%). This missed our marks. In clamped AlScN it's 6 times. Films switch by nuclei and moving walls.", "That slope's relative changes, against those of coercive fields: the changes are 39% off; 12 of 14 go the right way. This met our marks.", "Barriers have no measured values. Other dopants weren't checked, nor the effects of vacancies.", "VASP's r²SCAN+rVV10 differs by 1% on 6 barriers (of 228 meV per formula unit on average).", "In undoped crystals, on 24 barriers (of 409 meV per formula unit on average), the differences from the RPA are 3% for r²SCAN+rVV10, 4% for r²SCAN, 8% for PBEsol, 4% for LDA and 2% for HSE06.", "The free path is searched twice, the second time harder, and the lower sound one is kept. ", "Our DFT code warns that the Berry phases' mesh is coarse, but 2×2×4 k-points changed 7 polarisations by 0.2% at most.", "Another quasi-random arrangement of the dopants changed 12 uniform barriers by 4% on average, and 19 meV per formula unit at most."], "starting_state": {"r²SCAN+rVV10": {"a_A": 3.103, "c_A": 4.953, "c_over_a": 1.596, "mean_u": 0.3834, "least_and_most_buckling_of_a_column_A": [0.39, 0.62], "volume_per_cation_site_A3": 20.66, "by_element": {"Al": {"coordination": 4.0, "bond_A": 1.876, "bader_charge_e": 2.51}, "N": {"coordination": 4.0, "bond_A": 1.885, "bader_charge_e": -2.5}, "O": {"coordination": 2.8, "bond_A": 1.802, "bader_charge_e": -1.74}}}, "gap_eV": {"r²SCAN+rVV10": 3.75, "HSE06": 4.52}}, "uniform_reversal": {"by the layered hexagonal structure": {"motion": "Each buckled layer flattens, and buckles the other way.", "barrier_meV_per_formula_unit": {"r²SCAN+rVV10": 192.0, "r²SCAN": 200.5, "PBEsol": 162.4, "LDA": 160.6, "HSE06": 190.4}, "polarisation_uC_per_cm2": {"r²SCAN+rVV10": 127.1, "r²SCAN": 126.8, "PBEsol": 125.5, "LDA": 127.7}, "steepest_slope_as_a_field_there_and_back_MV_per_cm": {"r²SCAN+rVV10": [29.2, 29.2], "r²SCAN": [30.2, 30.1], "PBEsol": [25.2, 25.2], "LDA": [25.6, 25.5]}, "reversed_state's_energy_meV_per_formula_unit": {"r²SCAN+rVV10": 0.0, "r²SCAN": 0.0, "PBEsol": 0.0, "LDA": 0.0}, "r²SCAN+rVV10": {"anions'_mean_travel_against_the_cations_A": 1.158, "effective_charge_of_an_anion_over_that_travel_e": -2.83, "images": {"charge_switched_uC_per_cm2": [0.0, 8.1, 19.5, 36.3, 59.8, 90.5, 127.0, 163.6, 194.3, 217.8, 234.6, 246.0, 254.1], "energy_meV_per_formula_unit": [0.0, 16.1, 57.9, 116.6, 170.8, 192.2, 183.2, 192.2, 170.9, 116.7, 58.0, 16.2, 0.0], "largest_force_left_eV_per_A": 0.08}}, "top": {"r²SCAN+rVV10": {"a_A": 3.258, "c_A": 4.245, "c_over_a": 1.303, "mean_u": 0.5315, "least_and_most_buckling_of_a_column_A": [-0.15, -0.06], "volume_per_cation_site_A3": 19.51, "by_element": {"Al": {"coordination": 4.3, "bond_A": 1.911, "bader_charge_e": 2.53}, "N": {"coordination": 4.3, "bond_A": 1.921, "bader_charge_e": -2.52}, "O": {"coordination": 2.8, "bond_A": 1.826, "bader_charge_e": -1.75}}}, "gap_eV": {"r²SCAN+rVV10": 3.98, "HSE06": 4.75}}}}, "lowest_free_path_found": {"search": "PET-MAD relaxed 10 paths, towards 1 reversed state. The one that was kept, by its r²SCAN+rVV10 top, began as the route by the layered hexagonal structure, taken by single columns. It has 22 high summits in PET-MAD, of which r²SCAN+rVV10 refined 1.", "barrier_meV_per_formula_unit": {"r²SCAN+rVV10": 79.7, "r²SCAN": 76.4, "PBEsol": 76.7, "LDA": 80.1, "HSE06": 76.1}, "r²SCAN+rVV10": {"barrier_eV_per_cell": 3.83, "barrier_over_the_lowest_uniform_one": 0.42, "columns_at_the_top": {"under a fifth of the way": 10, "on their way": 2, "over four fifths of the way": 12}}, "top": {"r²SCAN+rVV10": {"a_A": 3.114, "c_A": 5.013, "c_over_a": 1.61, "mean_u": 0.511, "least_and_most_buckling_of_a_column_A": [-0.65, 0.66], "volume_per_cation_site_A3": 21.04, "by_element": {"Al": {"coordination": 3.9, "bond_A": 1.872, "bader_charge_e": 2.51}, "N": {"coordination": 3.9, "bond_A": 1.88, "bader_charge_e": -2.5}, "O": {"coordination": 2.7, "bond_A": 1.795, "bader_charge_e": -1.74}}}, "gap_eV": {"r²SCAN+rVV10": 4.32, "HSE06": 5.1}}}, "changes": {"from": "AlN, stress-free", "the barrier to uniform reversal by the layered hexagonal structure, in meV per formula unit": {"r²SCAN+rVV10": -34.2, "r²SCAN": -34.3, "PBEsol": -32.1, "LDA": -33.5, "HSE06": -33.2, "methods_agree_on_the_sign": "yes"}, "the barrier on the lowest free path found, in meV per formula unit": {"r²SCAN+rVV10": -15.3, "r²SCAN": -15.0, "PBEsol": -15.8, "LDA": -15.9, "HSE06": -15.9, "methods_agree_on_the_sign": "yes"}, "the polarisation that reverses by the layered hexagonal structure, in μC/cm²": {"r²SCAN+rVV10": -7.9, "r²SCAN": -7.9, "PBEsol": -8.3, "LDA": -8.3, "methods_agree_on_the_sign": "yes"}}, "r²SCAN+rVV10_structure_at_the_top_by_the_layered_hexagonal_structure": {"cell_A": [[9.775, 0.0, 0.0], [0.0, 11.287, 0.0], [0.0, 0.0, 8.489]], "fractional_positions": {"Al": "0.9999 0.0004 0.9603; 0.1690 0.2488 0.9646; 0.9991 0.1665 0.2076; 0.1624 0.4190 0.2102; 0.9994 0.0013 0.4643; 0.1649 0.2515 0.4597; 0.0007 0.1667 0.7169; 0.1627 0.4199 0.7124; 0.1686 0.7534 0.9654; 0.0004 0.6623 0.2091; 0.1666 0.9179 0.2132; 0.9965 0.4985 0.4587; 0.1648 0.7494 0.4587; 0.0018 0.6631 0.7133; 0.1668 0.9159 0.7113; 0.3343 0.0005 0.9620; 0.5000 0.2495 0.9593; 0.3343 0.1674 0.2136; 0.5009 0.4166 0.2087; 0.3333 0.0004 0.4625; 0.5019 0.2515 0.4654; 0.3318 0.1684 0.7110; 0.4969 0.4178 0.7153; 0.3356 0.5001 0.9640; 0.4993 0.7496 0.9605; 0.3338 0.6663 0.2129; 0.5000 0.9164 0.2143; 0.3327 0.4988 0.4600; 0.5010 0.7482 0.4640; 0.3308 0.6659 0.7119; 0.4989 0.9161 0.7102; 0.6659 0.9989 0.9610; 0.8315 0.2519 0.9646; 0.6669 0.1663 0.2091; 0.8360 0.4179 0.2165; 0.6673 0.0003 0.4634; 0.8333 0.2543 0.4594; 0.6663 0.1640 0.7149; 0.6690 0.4974 0.9637; 0.8332 0.7524 0.9646; 0.6660 0.6660 0.2074; 0.8335 0.9172 0.2132; 0.6711 0.4979 0.4598; 0.8339 0.7478 0.4595; 0.6668 0.6672 0.7169; 0.8342 0.9142 0.7113", "N": "0.0000 0.0012 0.2294; 0.1652 0.2505 0.2232; 0.9982 0.1690 0.4836; 0.1672 0.4160 0.4758; 0.0003 0.9990 0.7268; 0.1656 0.2535 0.7331; 0.9999 0.1681 0.9728; 0.0019 0.5011 0.2332; 0.1660 0.7499 0.2235; 0.9995 0.6675 0.4763; 0.1665 0.9161 0.4771; 0.1658 0.7502 0.7328; 0.1674 0.9196 0.9791; 0.3338 0.0006 0.2294; 0.5015 0.2506 0.2303; 0.3321 0.1682 0.4774; 0.5018 0.4191 0.4822; 0.3330 0.0010 0.7268; 0.5004 0.2503 0.7259; 0.3352 0.1661 0.9788; 0.5009 0.4154 0.9737; 0.3331 0.4988 0.2241; 0.5011 0.7493 0.2291; 0.3319 0.6660 0.4767; 0.5000 0.9161 0.4772; 0.3303 0.4999 0.7322; 0.4981 0.7498 0.7271; 0.3329 0.6664 0.9795; 0.4997 0.9157 0.9790; 0.6664 0.0005 0.2292; 0.8337 0.2469 0.2198; 0.6696 0.1677 0.4828; 0.8319 0.4158 0.4564; 0.6665 0.9970 0.7269; 0.6651 0.1654 0.9733; 0.6644 0.5019 0.2203; 0.8332 0.7486 0.2228; 0.6682 0.6642 0.4836; 0.8334 0.9147 0.4771; 0.8361 0.7474 0.7333; 0.6677 0.6658 0.9726; 0.8331 0.9185 0.9789", "O": "0.1852 0.4078 0.9812; 0.0182 0.5096 0.7185; 0.0010 0.6859 0.9804; 0.8325 0.2325 0.7371; 0.8136 0.4062 0.9902; 0.6492 0.5080 0.7362"}}, "run_times": ["one route's r²SCAN+rVV10 relaxations and elastic bands in our DFT code, with starts and steps from PET-MAD (94 atoms): 590 s on 8 vCPUs (AMD EPYC).", "a search for paths with PET-MAD, and its r²SCAN+rVV10 saddles in our DFT code, 2 runs (94 atoms): 3,015 to 4,962 s each on 16 vCPUs (AMD EPYC).", "r²SCAN+rVV10 single points in our DFT code, with a search for lower electronic states and Bader charges (94 atoms): 228 s on 16 vCPUs (AMD EPYC).", "the phases, bands and saddle relaxed again in r²SCAN, in our DFT code, with steps from PET-MAD (94 atoms): 422 s on 8 vCPUs (AMD EPYC).", "r²SCAN single points in our DFT code, with a search for lower electronic states (94 atoms): 51 s on 16 vCPUs (AMD EPYC).", "the phases, bands and saddle relaxed again in PBEsol, in our DFT code, with steps from PET-MAD (94 atoms): 409 s on 8 vCPUs (AMD EPYC).", "PBEsol single points in our DFT code, with a search for lower electronic states (94 atoms): 48 s on 16 vCPUs (AMD EPYC).", "the phases, bands and saddle relaxed again in LDA, in our DFT code, with steps from PET-MAD (94 atoms): 303 s on 8 vCPUs (AMD EPYC).", "LDA single points in our DFT code, with a search for lower electronic states (94 atoms): 39 s on 16 vCPUs (AMD EPYC).", "HSE06 single points in our DFT code, with a search for lower electronic states (94 atoms): 41 s on one H200.", "r²SCAN+rVV10 single points in our DFT code, with a search for lower electronic states and Berry phases (94 atoms): 75 s on 16 vCPUs (AMD EPYC).", "r²SCAN single points in our DFT code, with a search for lower electronic states and Berry phases (94 atoms): 89 s on 16 vCPUs (AMD EPYC).", "PBEsol single points in our DFT code, with a search for lower electronic states and Berry phases (94 atoms): 63 s on 16 vCPUs (AMD EPYC).", "LDA single points in our DFT code, with a search for lower electronic states and Berry phases (94 atoms): 66 s on 16 vCPUs (AMD EPYC)."]}